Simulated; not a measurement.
{"formula": "CsK2CuS2", "space_group": "Pnnm", "property": "relaxed structure and formation energy", "method": {"name": "r²SCAN+rVV10", "program": "dft"}, "notes": ["A learned potential took the relaxation's first steps, and DFT finished it. No distortion of lower symmetry was looked for, except any that an order of spins or orbitals brings, so the crystal may be unstable against one.", "The hull is built from a list of measured and predicted phases of these elements, in the same method. Most of those were relaxed by a learned potential and then loosely by DFT, which in a few left the potential's cell as it was.", "In our tests the cohesive energies of 22 transition metals missed by 0.4 eV per atom on average, and a compound carries its elements' errors in proportion.", "The formation energy is relative to bcc Cs, bcc K, fcc Cu and orthorhombic S₈.", "Our list of phases has no other structure of this formula, so none was compared.", "r²SCAN+rVV10 puts Cu's and Ag's filled d levels too high, so such a compound's gap is typically 0.6 to 1.1 eV too narrow, and can close."], "structure": {"cell": {"a": 7.81, "b": 8.174, "c": 5.689}, "sites": [["Cs", "2a", 0, 0, 0], ["K", "4g", 0.3932, 0.2405, 0], ["Cu", "2c", 0, 0.5, 0], ["S", "4g", 0.2425, 0.6149, 0]], "relaxed_in": "r²SCAN+rVV10", "before_relaxation": {"source": "a calculated one from the Alexandria database", "space_group": "Pnnm", "cell": {"a": 7.841, "b": 8.633, "c": 5.745}, "sites": [["Cs", "2a", 0, 0, 0], ["K", "4g", 0.3925, 0.2448, 0], ["Cu", "2c", 0, 0.5, 0], ["S", "4g", 0.2401, 0.6169, 0]]}}, "values": {"formation_energy_eV_per_atom": -1.085, "energy_above_hull_meV_per_atom": 4, "cohesive_energy_eV_per_atom": 3.24, "band_gap_eV": 2.59, "gap_is_direct": false, "least_direct_gap_eV": 2.77, "density_g_per_cm3": 3.1, "volume_Å3_per_atom": 30.26, "magnetic_order": "none", "dimensions_of_bonding": 3, "is_polar": false, "nearest_neighbours_Å": {"Cu–S": 2.11, "K–S": 3.08, "Cs–S": 3.61}, "neighbours": {"Cs": "6 S (4 at 3.61 and 2 at 3.67 Å) and 6 K (4 at 3.64 and 2 at 3.65 Å) [CsS₆ octahedron, angles 76 to 104°]", "K": "4 S (1 at 3.08, 2 at 3.20 and 1 at 3.28 Å) [KS₄, with angles of 88, 100, 115 and 125°]", "Cu": "2 S at 2.11 Å (180° apart)", "S": "1 Cu at 2.11 Å, 4 K (1 at 3.08, 2 at 3.20 and 1 at 3.28 Å) and 3 Cs (2 at 3.61 and 1 at 3.67 Å)"}, "shortest_distances_of_other_pairs_Å": {"K–Cu": 3.56}, "lowest_mixture_of_other_formulas": [{"formula": "K3CuS2", "space_group": "R-3c", "share_of_atoms": 0.5, "formation_energy_eV_per_atom": -1.08, "structure_is_by_analogy": true}, {"formula": "CsCuS", "space_group": "Cmcm", "share_of_atoms": 0.25, "formation_energy_eV_per_atom": -0.892, "structure_is_from": "Alexandria"}, {"formula": "CsKS", "space_group": "Pnma", "share_of_atoms": 0.25, "formation_energy_eV_per_atom": -1.305, "structure_is_by_analogy": true}], "energy_above_that_mixture_meV_per_atom": 4}, "notes_on_the_results": {"notes": ["No moments survive from a start with parallel spins.", "The band gap is indirect, from the zone-boundary point k = (0.5, 0.5, 0) to Γ. The least direct gap lies at the zone-boundary point k = (0, 0.5, 0.5). Here k is in the reciprocal axes of the conventional cell."], "on_the_method": {"known_error": "On compounds with a large volume per atom in our tests, it missed measured formation enthalpies by 0.06 eV per atom and volumes by 1.7% on average. Its competing phases and elements may have used any of our builds. Put on one zero, their energies agreed within 0.13 meV per atom in nine of ten, but about one magnetic run in fifty ended in another state."}}, "run_times": {"relaxation_and_ground_state": ["The learned potential PET-MAD, first guess at the structure, which DFT may not use (12 atoms): 20 s on 4 vCPUs (Intel Xeon).", "r²SCAN+rVV10 single point, 2 runs (12 atoms): 20 s (120 k-points) and 22 s (24 k-points, spin-polarised) on 4 vCPUs (Intel Xeon).", "r²SCAN+rVV10 relaxation (12 atoms, 24 k-points, 5 steps): 19 s on 4 vCPUs (Intel Xeon).", "r²SCAN+rVV10 single point with band energies (12 atoms, 24 k-points, bands at 53 k-points): 10 s on 16 vCPUs (Intel Xeon).", "r²SCAN+rVV10 single point with band energies (12 atoms, 24 k-points, bands at 25 k-points): 15 s on 4 vCPUs (Intel Xeon).", "Together these used 9.1 vCPU-minutes."]}}